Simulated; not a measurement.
{"formula": "TlInTe2", "space_group": "I4/mcm", "property": "an insulator's gap by self-consistent GW, the same whatever the starting functional", "method": {"name": "QSGW, starting from the crystal as relaxed in r²SCAN+rVV10", "program": "VASP 6.6.1; our DFT code", "as_run": ["QSGW, by VASP on top of our DFT code's G₀W₀, on the structure that r²SCAN+rVV10 relaxed in our DFT code, without spin–orbit coupling or phonons. Starting from HSE06, the levels and orbitals are iterated in both G and the screening."], "by_quantity": ["band gap, least direct gap: QSGW"], "in_general": "Quasiparticle self-consistent GW iterates the levels and orbitals until they reproduce themselves, so it doesn't depend on the starting functional. Its screening lacks the attraction between electrons and holes and is too weak, so its gaps were 0.55 eV wider than measured ones on average over 154 crystals (Großmann and colleagues, 2025). Spin–orbit coupling and phonons, which both narrow gaps, are left out. Our DFT code calculates the first step and VASP the further cycles. Our own scripts extrapolate the first step in plane waves and k-points, add the cycles' change, corrected for their coarse mesh, and interpolate onto denser bands."}, "notes": ["QSGW, by VASP on top of our DFT code's G₀W₀, on the structure that r²SCAN+rVV10 relaxed in our DFT code, without spin–orbit coupling or phonons. Starting from HSE06, the levels and orbitals are iterated in both G and the screening.", "Spin–orbit coupling on In, Te and Tl can narrow the gap by tenths of an eV or more where their p or d states form a band edge, above all a degenerate one."], "structure": {"cell": {"a": 8.525, "c": 7.22}, "sites": [["Tl", "4a", 0, 0, 0.25], ["In", "4b", 0, 0.5, 0.25], ["Te", "8h", 0.1803, 0.6803, 0]], "relaxed_in": "r²SCAN+rVV10", "starting_structure": "a measured one from the Crystallography Open Database"}, "values": {"band_gap_by_QSGW_in_eV": 1.39, "least_direct_gap_by_QSGW_in_eV": 1.6}, "notes_on_the_results": {"notes": ["Band gap by QSGW: 1.39 eV, indirect, from the zone-boundary point k = (1, 0, 0) to a point near k = (0.5, 0.5, 0.26). The least direct gap is 1.60 eV, at a point near k = (1, 0, 0.11). Here k is in the reciprocal axes of the conventional cell.", "Between the two edge states HSE06 gives a gap of 0.94 eV, one step of GW from it gives 1.26 and QSGW gives 1.39."], "on_the_method": {"caveats": ["The numerical error is about ±0.11 eV, its largest part from the first step's extrapolations."], "uncertainty_of_the_calculation": {"band gap": "0.11 eV"}}}, "run_times": {"this_calculation": ["Our DFT code, G₀W₀@HSE06 quasiparticle energies with their ground state, 2 runs (8 atoms, 654 bands, 100 eV screening cutoff): 5.8 min (32 k-points) and 7.9 min (4×4×4 k-mesh) on 16 vCPUs (AMD EPYC).", "Our DFT code, G₀W₀@r²SCAN quasiparticle energies with their ground state, 3 runs (8 atoms, 4 k-points): from 94 s (654 bands, 100 eV screening cutoff) to 9.2 min (1,337 bands, 165 eV screening cutoff) on 4 vCPUs (Intel Xeon), summing to 14 min.", "Our DFT code, G₀W₀@r²SCAN quasiparticle energies with their ground state (8 atoms, 4 k-points, 2,571 bands, 260 eV screening cutoff): 9.8 min on 16 vCPUs (Intel Xeon)."]}}